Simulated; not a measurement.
{"reaction": "[GaF₃(H₂O)₃] + F⁻ ⇌ [GaF₄(H₂O)₂]⁻ + H₂O", "what": "Binding of F⁻, to give Ga(III) with 4 × fluoride, at a net charge of −1", "ligand": {"name": "fluoride", "as_a_neutral_molecule": "HF", "SMILES_without_its_movable_protons,_and_with_its_donors_numbered": "[F-:1]"}, "about": "An equilibrium in water at 25 °C and infinite dilution, of the sort that decides what wet etches, cleans and polishes dissolve and keep in solution. A complex here has one central atom, and is given in its lowest form found, with whatever number of bound waters that has. Ions and ligands are crossed to fill series, so many of these species would really precipitate, polymerise or react further, or form too slowly to be seen, and none of that is considered.", "series": ["Binding of F⁻, to give M(III) with 4 × fluoride, at a net charge of −1", "Binding of L, with a charge of −1, to give Ga(III) with 4 × L, at a net charge of −1", "Binding of F⁻, to give Ga(III) with n × fluoride, at a net charge of +3 − n"], "method": {"solvent": "There are two models of the water, both inside a continuum. The fuller one gives each solute 12 explicit outer waters, beyond any that are bound to its centre. The other has no outer waters. The continuum has no hydrogen bonds, and hydrates small or highly charged ions too weakly, so without outer waters a reaction that neutralises charge is often too favourable by many powers of ten.", "structures": "The learned potential OrbMol-v2, with a cheap continuum and corrections from DFT, searched the number of bound waters, the donors, the protons' places, the shape and the conformation. The lowest forms were then relaxed in B3LYP-D4 by PySCF, in C-PCM water with SMD's radii, with def2-SVP on H to F, def2-TZVP on heavier atoms (less the main groups' f functions), and diffuse functions on N, chalcogens and halogens. They were ranked by their free energy in ωB97M-V, the main method, less 8 kJ/mol for each bound water, which is our estimate of its gain from outer waters. The lowest was given outer waters, as were any close second and any likely form with one or two more bound waters, which may last only among outer ones. The lowest of those was then taken, by that method and the potential's vibrations, or by DFT's own where those were in doubt. It's used in every method. The model with no outer waters uses the form from which that cluster was begun, which needn't be its own lowest. Except under its clusters, a species is described below as it is with no outer waters.", "outer_waters": "The learned potential searched about 250 arrangements of the outer waters on that form, and B3LYP-D4 relaxed the whole of the likeliest cluster in which the solute keeps its protons and ligands. Its vibrations are from one-sided differences of DFT's forces, less the potential's estimate of their anharmonic error. A solute X has the chemical potential of X(H₂O)₁₂, less that of (H₂O)₁₂ at a twelfth of the liquid's concentration. One minimum so stands for the liquid's many arrangements. Bound waters may come off as it relaxes, which leaves more than 12 outer ones, and those further ones are subtracted at water's own chemical potential. The solute's conformation isn't searched again among the waters, so it may keep an inner hydrogen bond that they would really open. A free ligand, or an ion with only water's ligands, usually has the mean of two or three independent searches. Any CCSD(T) value with outer waters is ωB97M-V's, plus what CCSD(T) changes in the reaction without them, in which each proton is for this counted as H₃O⁺ less H₂O. There is none if a species has another form among the waters.", "free_energies": "All methods share the terms for nuclear motion: a rigid rotor with B3LYP-D4's unscaled harmonic vibrations, from differences of its forces, with Grimme's free-rotor entropy for modes under about 100 cm⁻¹. Small imaginary wavenumbers, which waters' nearly free turns often give, count as real. The terms include the spin's multiplicity and the symmetry number, which for a complex and its clusters is that of its donors on the nearest ideal polyhedron, halved if it's chiral and its ligand isn't. A linear complex has the whole molecule's, if that is larger. Other forms, conformers and orbital degeneracy aren't counted. Solutes are at 1 mol/L, and water is the pure liquid.", "energies": "Final energies are single points by PySCF, in the def2-TZVPD basis with density fitting, in SMD's continuum of water at 25 °C, with SMD18's radii for Br and I and at least 2 Å for each metal. Elements past Kr have def2's scalar-relativistic core potentials, and there is no other relativity, no spin–orbit coupling and no counterpoise correction. The second continuum is C-PCM, with 1.2 times the van der Waals radii (1.32 Å for H, and at least 2.4 Å for metals) and no surface tensions. The values in a vacuum are on the same structures. There most ions with two or more negative charges don't bind their last electrons, which only the basis holds in. CCSD(T) is a composite estimate of its basis limit in a vacuum, with ωB97M-V's solvation energy added: Hartree–Fock in quadruple zeta, MP2's correlation extrapolated from triple and quadruple zeta (both by PySCF), and Psi4's DLPNO-CCSD(T) less its local MP2 in triple zeta, with its normal cut-offs, but for a tight one on pairs and looser ones on triples. The bases are jun-cc-pV(n+d)Z for H, B to F and Al to Cl, cc-pwCVnZ for the d block, and aug-cc-pwCVnZ less its highest diffuse shell for the heavier p block, with core potentials from Cu on. The d block's outer cores and the heavier p block's d shells are correlated, and other cores are frozen. On 14 small reactions of ours, the local approximation was 0.014 eV (0.6% of their mean size) from canonical CCSD(T) on average, and at most 0.04 eV (3%), and bound every complex a little too weakly.", "water": "With outer waters, a water molecule's chemical potential is the step from (H₂O)₁₂ to (H₂O)₁₃, by the means of about 16 searches of each. Without them, it's that of one molecule in the continuum, at 55.34 mol/L.", "properties": "Charges, spins and Wiberg's bond orders are of ωB97M-V's orbitals in SMD, in intrinsic atomic orbitals that are built on the free atoms' Hartree–Fock orbitals. The frontier levels are that calculation's too, where the lowest empty one is often a diffuse state, and the dipole is about the centre of mass.", "tests": "Of 464 species that were searched again with twice the starts, 13 came out over 14 kJ/mol lower with outer waters, which is 2.5 powers of ten in a constant, and 13 as much higher. The largest fall was 25 kJ/mol. Of 925 searches of outer waters on ions that had several, 1 ended over 25 kJ/mol above their middle one, or the lower of two. Such a stray is left out, but wouldn't be noticed in a complex with a ligand, which nearly always has only one. In 189 reactions with no outer waters, ωB97M-V/def2-QZVPPD was 2.9 kJ/mol from the main method on average (4.2% of their free energies' mean size). In 189 reactions with no outer waters, ωB97M-V by Psi4 was 0.9 kJ/mol from the main method on average (1.3% of their free energies' mean size).", "runs": "The runs below include those on rival forms, whose warnings needn't apply to the forms that are used."}, "results": [{"model": "with 12 outer waters", "equation": "[GaF₃(H₂O)₃] + F⁻ ⇌ [GaF₄(H₂O)₂]⁻ + H₂O", "known_error": "Against 553 binding constants that were measured, or follow from measured constants, ωB97M-V's values with 12 outer waters were 2.5 powers of ten off on average (50% of their mean size), with a mean error of +1.8. The other methods' average misses were: PBE0-D3(BJ) 3.3, r²SCAN-D4 2.9, CCSD(T) 2.5 (on 131). Between like-charged cases that differ only in the ion or the ligand, the 2741 changes were off by 67% of their measured mean size, and 92% of the 1754 of a power of ten or more had the right sign. Within one oxidation state, the 2708 changes were off by 67% of their measured mean size, and 92% of the 1736 of a power of ten or more had the right sign. The check of ωB97M-V, whose marks were 2 powers of ten, 50% and 85%, was missed. For the 270 with a ligand that we class, like this one, as binding by one donor, the mean error was +0.3, with a standard deviation of 1.9. For the 16 with this case's charges, the mean error was −0.1, with a standard deviation of 2.0. For the 7 with this ion, the mean error was +3.3, with a standard deviation of 3.2. For the 44 with this ligand, the mean error was +0.1, with a standard deviation of 1.5.", "scatter": "Independent searches of one solute's outer waters scatter by about 6 kJ/mol, which here is a standard deviation of about 1.5 in the value.", "log₁₀ K of binding": {"ωB97M-V": 2.0, "PBE0-D3(BJ)": 1.9, "r²SCAN-D4": 1.2, "CCSD(T)": 3.1}, "agreement": "The 4 methods agree in sign, and span 1.9, or 95% of ωB97M-V's value. They share the structures and the model of the water, whose errors aren't in that spread."}, {"model": "with no outer waters", "equation": "[GaF₃(H₂O)₃] + F⁻ ⇌ [GaF₄(H₂O)₂]⁻ + H₂O", "known_error": "Against 553 binding constants that were measured, or follow from measured constants, ωB97M-V's values with no outer waters were 9.3 powers of ten off on average (185% of their mean size), with a mean error of +9.3. The other methods' average misses were: PBE0-D3(BJ) 10.0, r²SCAN-D4 10.1, LC-ωPBE-D3(BJ) 10.4, CCSD(T) 9.1 (on 188). Between like-charged cases that differ only in the ion or the ligand, the 2741 changes were off by 121% of their measured mean size, and 93% of the 1754 of a power of ten or more had the right sign. Within one oxidation state, the 2708 changes were off by 120% of their measured mean size, and 93% of the 1736 of a power of ten or more had the right sign. The check of ωB97M-V, whose marks were 2 powers of ten, 50% and 85%, was missed. For the 270 with a ligand that we class, like this one, as binding by one donor, the mean error was +6.9, with a standard deviation of 5.1. For the 16 with this case's charges, the mean error was +8.7, with a standard deviation of 4.2. For the 7 with this ion, the mean error was +16.2, with a standard deviation of 8.6. For the 44 with this ligand, the mean error was +14.4, with a standard deviation of 3.7.", "log₁₀ K of binding": {"ωB97M-V": 14.6, "PBE0-D3(BJ)": 14.5, "r²SCAN-D4": 15.3, "LC-ωPBE-D3(BJ)": 13.9, "CCSD(T)": 15.7}, "agreement": "The 5 methods agree in sign, and span 1.8, or 12% of ωB97M-V's value. They share the structures and the model of the water, whose errors aren't in that spread.", "in_another_continuum": {"ωB97M-V in C-PCM": 15.3}}], "free_energy's_parts_kJ_per_mol": {"ωB97M-V energy in a vacuum": -211.6, "ωB97M-V SMD solvation": 129.6, "B3LYP-D4 nuclear motion, with spin and symmetry": -1.4, "total with no outer waters": -83.3, "ωB97M-V change to the model with outer waters": 72.1, "total with 12 outer waters": -11.2}, "species": [{"species": "[GaF₃(H₂O)₃]", "spin": "singlet", "coordination_number": 6, "shape": "octahedral", "opposite_each_other": ["F and F", "F and H₂O", "H₂O and H₂O"], "bonds_to_the_centre": [{"donor": "F", "B3LYP-D4_lengths_Å": [1.855, 1.855, 1.857], "ωB97M-V_bond_orders": [0.51, 0.5, 0.52]}, {"donor": "H₂O", "B3LYP-D4_lengths_Å": [2.079, 2.085, 2.132], "ωB97M-V_bond_orders": [0.33, 0.33, 0.3]}], "ωB97M-V_charges_e": {"Ga": 1.41, "F, on average": -0.67, "H₂O, on average": 0.2}, "most_positive_proton": {"on": "O", "ωB97M-V_charge_e": 0.443, "B3LYP-D4_bond_length_Å": 0.973}, "ωB97M-V_levels_eV": {"highest filled": -12.041, "lowest empty": 0.426}, "ωB97M-V_dipole_D": 12.41, "ωB97M-V_SMD_solvation_energy_kJ_per_mol": -191.1, "CCSD_T1_diagnostic": 0.0127, "B3LYP-D4_zero_point_energy_kJ_per_mol": 209.2, "symmetry_number": 2, "searched": {"relaxations by the learned potential": 352, "constitutions ranked by DFT": 11, "forms that DFT began to relax": 12}, "other_forms": [{"form": "[GaF₃(H₂O)₂]", "spin": "singlet", "shape": "trigonal bipyramidal", "donors": {"F": 3, "H₂O": 2}, "free_energy_above_it_with_no_outer_waters_kJ_per_mol": {"ωB97M-V": 8.3, "PBE0-D3(BJ)": 2.8, "r²SCAN-D4": 11.6, "LC-ωPBE-D3(BJ)": 2.8}}], "its_clusters_with_outer_waters": [{"hydrogen_bonds_given_to_the_outer_waters": 6, "hydrogen_bonds_taken_from_them": 5, "ωB97M-V_charge_on_them_e": 0.21, "B3LYP-D4_bonds_to_the_centre_Å": {"F": [1.894, 1.898, 1.919], "H₂O": [2.004, 2.019, 2.058]}, "ωB97M-V_chemical_potential_less_that_with_no_outer_waters_kJ_per_mol": -40.4}]}, {"species": "F⁻", "spin": "singlet", "ωB97M-V_most_negative_donor's_charge_e": -1.0, "ωB97M-V_levels_eV": {"highest filled": -10.196, "lowest empty": 3.901}, "ωB97M-V_dipole_D": 0.0, "ωB97M-V_SMD_solvation_energy_kJ_per_mol": -358.7, "CCSD_T1_diagnostic": 0.0207, "B3LYP-D4_zero_point_energy_kJ_per_mol": 0.0, "symmetry_number": 1, "its_clusters_with_outer_waters": [{"hydrogen_bonds_given_to_the_outer_waters": 0, "hydrogen_bonds_taken_from_them": 5, "ωB97M-V_charge_on_them_e": -0.36, "ωB97M-V_chemical_potential_less_that_with_no_outer_waters_kJ_per_mol": -73.5}, {"hydrogen_bonds_given_to_the_outer_waters": 0, "hydrogen_bonds_taken_from_them": 4, "ωB97M-V_charge_on_them_e": -0.35, "ωB97M-V_chemical_potential_less_that_with_no_outer_waters_kJ_per_mol": -68.4}, {"hydrogen_bonds_given_to_the_outer_waters": 0, "hydrogen_bonds_taken_from_them": 4, "ωB97M-V_charge_on_them_e": -0.33, "ωB97M-V_chemical_potential_less_that_with_no_outer_waters_kJ_per_mol": -70.5}]}, {"species": "[GaF₄(H₂O)₂]⁻", "spin": "singlet", "coordination_number": 6, "shape": "octahedral", "opposite_each_other": ["F and F", "F and H₂O", "F and H₂O"], "bonds_to_the_centre": [{"donor": "F", "B3LYP-D4_lengths_Å": [1.872, 1.874, 1.875, 1.875], "ωB97M-V_bond_orders": [0.5, 0.5, 0.48, 0.48]}, {"donor": "H₂O", "B3LYP-D4_lengths_Å": [2.171, 2.172], "ωB97M-V_bond_orders": [0.28, 0.28]}], "ωB97M-V_charges_e": {"Ga": 1.4, "F, on average": -0.69, "H₂O, on average": 0.17}, "most_positive_proton": {"on": "O", "ωB97M-V_charge_e": 0.432, "B3LYP-D4_bond_length_Å": 0.972}, "ωB97M-V_levels_eV": {"highest filled": -11.755, "lowest empty": 0.581}, "ωB97M-V_dipole_D": 14.26, "ωB97M-V_SMD_solvation_energy_kJ_per_mol": -389.4, "CCSD_T1_diagnostic": 0.0135, "B3LYP-D4_zero_point_energy_kJ_per_mol": 148.3, "symmetry_number": 2, "searched": {"relaxations by the learned potential": 352, "constitutions ranked by DFT": 7, "forms that DFT began to relax": 9}, "other_forms": [{"form": "[GaF₄]⁻", "spin": "singlet", "shape": "tetrahedral", "donors": {"F": 4}, "free_energy_above_it_with_no_outer_waters_kJ_per_mol": {"ωB97M-V": -16.4, "PBE0-D3(BJ)": -28.0, "r²SCAN-D4": -10.1, "LC-ωPBE-D3(BJ)": -29.0}}, {"form": "[GaF₄(H₂O)]⁻", "spin": "singlet", "shape": "trigonal bipyramidal", "donors": {"F": 4, "H₂O": 1}, "free_energy_above_it_with_no_outer_waters_kJ_per_mol": {"ωB97M-V": -4.5, "PBE0-D3(BJ)": -10.8, "r²SCAN-D4": -1.6, "LC-ωPBE-D3(BJ)": -10.8}}], "B3LYP-D4_harmonic_wavenumbers_cm⁻¹": "106 124 136 143 145 184 192 195 221 223 242 259 267 444 448 481 487 516 521 577 610 1559 1560 3748 3751 3825 3825", "B3LYP-D4_atoms_Å": "Ga 0.000 0.000 0.000; F 0.398 -1.609 -0.876; F -0.003 1.385 1.264; F 0.211 1.099 -1.501; F -1.863 -0.172 -0.105; O -0.023 -1.265 1.764; O 2.151 0.078 0.297; H 2.381 0.474 1.154; H 0.527 -2.058 1.652; H 0.330 -0.810 2.547; H 2.557 -0.804 0.298", "forms_compared_with_outer_waters": {"about": "Each is from its own search, and as DFT left it. Their free energies are by ωB97M-V and the learned potential's vibrations, and are unsure by about 10 kJ/mol. ", "forms": [{"form": "[GaF₄(H₂O)₂]⁻", "spin": "singlet", "shape": "octahedral", "donors": {"F": 4, "H₂O": 2}, "free_energy_kJ_per_mol": 0}, {"form": "[GaF₄(H₂O)]⁻", "spin": "singlet", "shape": "trigonal bipyramidal", "donors": {"F": 4, "H₂O": 1}, "free_energy_kJ_per_mol": 37}]}, "its_clusters_with_outer_waters": [{"hydrogen_bonds_given_to_the_outer_waters": 4, "hydrogen_bonds_taken_from_them": 7, "ωB97M-V_charge_on_them_e": -0.06, "B3LYP-D4_bonds_to_the_centre_Å": {"F": [1.892, 1.921, 1.922, 1.922], "H₂O": [2.018, 2.046]}, "ωB97M-V_chemical_potential_less_that_with_no_outer_waters_kJ_per_mol": -48.1}], "the_first_cluster's_B3LYP-D4_atoms_Å": "Ga 0.000 0.000 0.000; F 0.553 -1.604 -0.903; F -0.569 1.498 1.006; F 0.279 1.054 -1.583; F -1.810 -0.379 -0.519; O -0.280 -1.093 1.706; O 1.924 0.354 0.494; H 2.112 0.935 1.275; H -0.031 -2.046 1.587; H 0.229 -0.745 2.493; H 2.588 -0.401 0.520; O 0.771 3.743 1.352; H 0.168 2.964 1.276; H 1.096 3.832 0.427; O -3.176 1.683 -1.576; H -2.687 0.929 -1.177; H -4.043 1.668 -1.145; O 1.011 -0.077 3.818; H 1.547 0.677 3.479; H 1.654 -0.692 4.203; O 3.754 -1.540 0.441; H 3.482 -2.329 0.968; H 3.602 -1.784 -0.503; O 2.488 0.646 -3.112; H 1.686 0.785 -2.558; H 3.107 1.333 -2.819; O 0.400 -3.576 0.877; H -0.453 -4.074 0.794; H 0.482 -3.041 0.057; O -3.385 -2.319 0.377; H -2.781 -1.598 0.074; H -3.724 -2.017 1.232; O -2.065 -4.704 0.606; H -2.580 -3.858 0.553; H -2.386 -5.146 1.407; O 2.896 -1.949 -2.167; H 2.935 -1.052 -2.571; H 2.003 -1.940 -1.754; O 2.382 1.994 2.603; H 3.296 2.279 2.750; H 1.895 2.769 2.211; O 2.911 -3.724 1.930; H 1.974 -3.767 1.621; H 2.854 -3.486 2.868; O 1.443 3.499 -1.344; H 0.992 4.101 -1.954; H 0.982 2.635 -1.452"}], "run_times": ["a search by a learned potential (OrbMol-v2, with a cheap continuum), with single points by B3LYP-D4 in C-PCM water in PySCF, 3 runs (3 to 13 atoms): 18 to 68 s each on 8 vCPUs (AMD EPYC).", "relaxation of the likeliest forms by B3LYP-D4 in C-PCM water, in PySCF, 3 runs (3 to 10 atoms): 17 to 517 s each on 4 vCPUs (AMD EPYC, Intel Xeon).", "a search by a learned potential (OrbMol-v2, with a cheap continuum), with single points and forces by B3LYP-D4 in C-PCM water in PySCF, 2 runs (11 to 13 atoms): 106 to 119 s each on 8 vCPUs (AMD EPYC).", "relaxation of the likeliest forms by B3LYP-D4 in C-PCM water, in PySCF, 2 runs (11 to 13 atoms): 221 to 230 s each on 8 vCPUs (AMD EPYC).", "vibrations by B3LYP-D4 in C-PCM water, in PySCF, 5 runs (3 to 11 atoms): 5 to 213 s each on 4 vCPUs (AMD EPYC, Intel Xeon).", "def2-TZVPD single points in PySCF, in four functionals in SMD water, and in ωB97M-V also in C-PCM and a vacuum, 14 runs (1 to 13 atoms): 8 to 174 s each on 4 vCPUs (AMD EPYC, Intel Xeon).", "vibrations by B3LYP-D4 in C-PCM water, in PySCF (13 atoms): 87 s on 16 vCPUs (AMD EPYC).", "a search of outer waters by a learned potential (OrbMol-v2, with a cheap continuum), 6 runs (37 to 49 atoms): 409 to 854 s each on 32 vCPUs (AMD EPYC, Intel Xeon).", "relaxation with outer waters by B3LYP-D4 in C-PCM water, in PySCF, 6 runs (37 to 49 atoms): 219 to 1,025 s each on 16 vCPUs (AMD EPYC, Intel Xeon).", "vibrations with outer waters by B3LYP-D4 in C-PCM water, in PySCF, 7 runs (37 to 49 atoms): 590 to 1,701 s each on 32 vCPUs (AMD EPYC).", "def2-TZVPD single points in PySCF, in three functionals in SMD water, 3 runs (41 to 49 atoms): 498 to 784 s each on 16 vCPUs (AMD EPYC, Intel Xeon).", "single point by B3LYP-D4 in C-PCM water, in PySCF (1 atoms): 10 s on 4 vCPUs (AMD EPYC).", "def2-TZVPD single points in PySCF, in three functionals in SMD water, 3 runs (37 atoms): 510 to 528 s each on 8 vCPUs (AMD EPYC)."]}